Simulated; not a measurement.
{"material": "amorphous Ga₆₅Al₂₉Sn₆ oxide", "nominal_atomic_percent": {"Al": 11.46, "Ga": 25.69, "O": 60.47, "Sn": 2.37}, "how_its_cells_were_made": "The learned potential PET-MAD-S 1.6 cooled 6 melts of about 100 atoms (starting temperature 3100 to 3800 K) at 67 to 210 K/ps, with its pressure corrected to DFT's, to 45% of their starting temperature, and then to 300 K in a few ps. VASP, in r²SCAN+rVV10 without spin, then relaxed each glass's atoms and volume at 0 K. Springs kept the hot anions from pairing. So fast a quench leaves more disorder than a real glass has, and the composition may really crystallise or unmix.", "cells": 6, "density": {"method": "The volume that VASP's r²SCAN+rVV10 gave after the learned potential's quench.", "known_error": "It was 4% from the measured density (root mean square) in 45 oxide glasses and dense films.", "g_per_cm3": 4.88}, "thermal_conductivity": {"method": "Calculated by the harmonic theory of Allen and Feldman, in r²SCAN+rVV10 without spin, by our plane-wave PAW DFT code. That relaxed each cell's atoms again at its volume, to 0.003 eV/Å, and found its force constants by perturbation theory, at 500 eV and Γ. They were interpolated to 4×4×4 wavevectors, with the long-ranged forces of the Born charges. A mode's diffusivity sums its couplings to the others by the heat flux, and we gave that sum's delta function a Gaussian's standard deviation of 1.2 to 1.3 meV, which is four spacings of the lower half of the modes. The modes have Bose–Einstein statistics, and the structure is frozen at every temperature. Anharmonicity, the long free paths of sound waves, any electrons' heat and a film's interfaces are left out.", "known_error": "It usually reads low, and it failed its check on films. For about 55 bulk oxide glasses at room temperature, it gave a median 0.8 of the measured value, and 0.65 to 1.1 for eight in ten. About a quarter of those were measured as diffusivities, which we multiplied by our own heat capacities. For 19 oxide and nitride films the median was 0.8 too, but that range was 0.5 to 1.6, and it predicted the changes between one laboratory's films no better than assuming none. In–Zn and In–Ga–Zn oxides read 0.45 to 0.75, and no oxide of Hf or Zr could be checked. Other temperatures are nearly unchecked, and the cold values can be much lower still, as Si₃N₄'s was at 100 K.", "numerical_tests": "In tests on three to fourteen oxide cells each, other k-points, a higher cutoff or HSE06 moved the value at 300 K by under 2%. Twice the atoms moved Al₂O₃'s by 2%, and SiO₂'s by −1 ± 8%. VASP's force constants, with our own sum, agreed within 3% in two cells.", "cautions": ["Some of these results are doubtful; see the notes after them."], "at_300_k_w_per_m_k": 0.971, "its_standard_error_over_the_cells": 0.01, "by_cell_at_300_k_w_per_m_k": {"1": 1.02, "2": 0.947, "3": 1.0, "4": 0.936, "5": 0.94, "6": 0.981}, "thermal_diffusivity_at_300_k_mm2_per_s": 0.375, "by_temperature_w_per_m_k": {"100 K": 0.479, "150 K": 0.671, "200 K": 0.806, "250 K": 0.902, "300 K": 0.971, "400 K": 1.06, "500 K": 1.11, "600 K": 1.14}, "notes_on_the_results": {"cautions": ["In cell 6, some interpolated modes away from Γ are imaginary, and are left out."]}}, "minimum_thermal_conductivity": {"method": "Cahill and Pohl's formula, for comparison, with the speeds of sound from Voigt's averages of VASP's r²SCAN+rVV10 elastic constants. For those a learned potential proposed how the ions follow a strain.", "known_error": "For about 75 oxides and nitrides, the value at 300 K was a median 1.0 times the measured one, and 0.7 to 1.6 for eight in ten. Such cells' Young's moduli average about a fifth under the measured ones, so the speeds are probably a tenth low.", "longitudinal_and_transverse_speeds_km_per_s": [5.94, 3.07], "at_300_k_w_per_m_k": 1.1, "at_high_temperature_w_per_m_k": 1.3}, "thermodynamics": {"method": "Our harmonic sums over the same r²SCAN+rVV10 modes of our DFT code, at constant volume.", "known_error": "They weren't checked against measurements. They leave out anharmonicity, expansion, the glass transition and the configurational entropy.", "heat_capacity_j_per_g_k": {"100 K": 0.196, "150 K": 0.309, "200 K": 0.402, "250 K": 0.475, "300 K": 0.531, "400 K": 0.604, "500 K": 0.647, "600 K": 0.674}, "vibrational_entropy_at_300_k_j_per_k_and_mole_of_atoms": 17.1, "zero_point_energy_mev_per_atom": 77.1}, "vibrations": {"method": "Our sums over the same harmonic r²SCAN+rVV10 modes and Allen–Feldman diffusivities of our DFT code, with the cells pooled. A participation ratio is 1 where all atoms share a mode's energy equally.", "known_error": "They weren't checked against measurements. In four cells of various glasses, VASP's wavenumbers agreed within about 5 cm⁻¹ (root mean square). So small a cell describes the lowest band poorly, and overstates a localised mode's participation ratio.", "columns": ["per cent of the modes", "their mean diffusivity in mm²/s", "per cent of the conductivity at 300 K", "their mean participation ratio at Γ", "per cent of the infrared intensity at Γ, by the Born charges of every cell"], "by_wavenumber_per_cm": {"0 to 100": [5.5, 0.775, 15.8, 0.26, 0.9], "100 to 200": [16.8, 0.482, 29.0, 0.36, 3.7], "200 to 300": [16.9, 0.413, 23.3, 0.43, 10.5], "300 to 400": [13.1, 0.307, 12.0, 0.41, 11.5], "400 to 500": [11.2, 0.244, 7.1, 0.34, 16.0], "500 to 600": [11.4, 0.233, 5.7, 0.29, 21.9], "600 to 700": [10.5, 0.216, 4.0, 0.25, 17.9], "700 to 800": [8.5, 0.19, 2.3, 0.18, 10.7], "800 to 900": [5.0, 0.128, 0.7, 0.1, 5.4], "900 to 1000": [1.0, 0.047, 0.0, 0.03, 1.3], "1100 to 1200": [0.1, 0.012, 0.0, 0.02, 0.2]}}, "dielectric_response": {"method": "Perturbation theory in r²SCAN+rVV10 by our DFT code, on a shifted 2×2×2 mesh, with the ions' part from the harmonic modes at Γ. One soft mode can dominate that part in a cell, so these are medians over every cell.", "known_error": "These weren't themselves checked against measurements. In 356 oxide cells both constants were a median 2% above those of a method in VASP, whose static constant erred by about 25% against measured oxides. That one was 1.6 to 1.8 times too high for five of nine films with much La or Zr, and only 0.4 to 0.6 of the four highest measured constants, those of Nb₂O₅, SrTa₂O₆, LaLuO₃ and a bismuth borate.", "electronic_dielectric_constant": 3.44, "static_dielectric_constant": 11.2, "mean_born_charges_e": {"Al": 2.88, "Ga": 2.95, "O": -1.96, "Sn": 3.94}}, "notes_on_the_results": {"remarks": ["1 of the 6 melts showed Bragg peaks at first, and ended amorphous only when cooled again, faster."]}, "run_times": ["r²SCAN+rVV10 relaxation, perturbation theory with a field and Allen–Feldman sums in our DFT code, 6 runs (96 to 101 atoms): 374 to 510 s each on 16 vCPUs (AMD EPYC)."]}